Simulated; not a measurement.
{"formula": "Ca4AgCd3", "space_group": "R-3m", "property": "plasma frequency and Fermi velocity", "method": {"name": "r²SCAN", "program": "The DFT code and BoltzTraP2 26.3.1", "known_error": "In our tests on 28 metals, its plasma frequencies missed the measured ones by 13% in the median and were mostly too high, most of all in the magnets Fe and FeSn, at 1.7 and 2.6 times the measured."}, "notes": ["BoltzTraP2 interpolated the bands from 1794 irreducible k-points. The sums over the Fermi surface are at 300 K, without spin–orbit coupling. The plasma frequency is Drude's, unscreened. All electrons are taken to have one mean free path λ, which isn't calculated. Correlations that make electrons heavier are left out."], "structure": {"cell": {"a": 5.35, "c": 26.227}, "sites": [["Ca", "6c", 0, 0, 0.1229], ["Ca", "6c", 0, 0, 0.3731], ["Ag", "3a", 0, 0, 0], ["Cd", "3b", 0, 0, 0.5], ["Cd", "6c", 0, 0, 0.2475]], "relaxed_in": "r²SCAN", "starting_structure": "a calculated one from the Alexandria database"}, "values": {"plasma_frequency_eV": 5.07, "rms_fermi_velocity_1e5_m_per_s": 6.88, "resistivity_times_mean_free_path_1e-16_ohm_m2": 14.5, "lowest_plasma_frequency_eV": 5.01, "highest_plasma_frequency_eV": 5.19, "resistivity_times_mean_free_path_along_best_axis_1e-16_ohm_m2": 14.5, "resistivity_times_mean_free_path_along_worst_axis_1e-16_ohm_m2": 14.6}, "ground_state": {"method": "r²SCAN", "program": "dft", "energy_above_hull_meV_per_atom": 15, "magnetic_order": "none"}, "notes_on_the_results": {"notes": ["The plasma frequency is 5.01 eV in the ab plane and 5.19 along c, with a root mean square of 5.07. On their own k-mesh, these sums have 0.56 states per eV and atom at the Fermi level.", "The resistivity times λ is 14.6 × 10⁻¹⁶ Ω m² in the ab plane and 14.5 along c, with a harmonic mean of 14.5."]}, "run_times": {"this_property": ["r²SCAN single point with band energies, 2 runs (8 atoms, 242 k-points): 22 s (bands at 48 k-points) and 24 s (bands at 98 k-points) on 4 vCPUs (Intel Xeon).", "r²SCAN single point with band energies, 7 runs (8 atoms, 242 k-points): from 14 s (bands at 320 k-points) to 48 s (bands at 1,794 k-points) on 16 vCPUs (Intel Xeon), summing to 3.3 min.", "BoltzTraP2, band interpolation and Boltzmann transport, 5 runs (8 atoms, 6 bands): from 7 s (48 irreducible k-points) to 23 s (1,794 irreducible k-points) on 4 vCPUs (AMD EPYC), summing to 69 s.", "Together these used 60 vCPU-minutes."]}}